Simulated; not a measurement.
{"formula": "PrMn7O12", "space_group": "C2/m", "property": "magnetic ground state among collinear orders", "method": {"name": "r²SCAN+U (U = 1.7 eV on Mn)", "program": "our DFT code", "known_error": "On oxides and halides with a U in our tests, it told rightly whether a magnet has a net moment or is an antiferromagnet in 158 of 184, missed measured ordered moments by 0.3 μB on average, and gave an order to 10 of 11 that really have none. Its competing phases and elements may have used one too. Put on one zero, their energies agreed within 0.13 meV per atom in nine of ten, but about one magnetic run in fifty ended in another state."}, "notes": ["The moments are spins alone, and a site's is that within a sphere whose radius is about 0.4 of its atom's shortest bond.", "A label such as Mn1 counts that element's sites, in the structure's order.", "The polarisation is averaged over about 0.1 eV.", "The crystal's structure is within 0.1 Å of space group Im-3.", "Pr is calculated as trivalent, with its 4f electrons held in the core, so their moment and levels are left out. Its PAW file is pslibrary's, regenerated with an added f projector that was set by agreement with VASP."], "caution": "Some of these results are doubtful; see the notes after them.", "structure": {"cell": {"a": 10.568, "b": 7.463, "c": 7.473, "beta": 134.81}, "sites": [["Pr", "2a", 0, 0, 0], ["Mn", "2b", 0, 0.5, 0], ["Mn", "2c", 0, 0, 0.5], ["Mn", "2d", 0, 0.5, 0.5], ["Mn", "4e", 0.25, 0.25, 0], ["Mn", "4f", 0.25, 0.25, 0.5], ["O", "4i", 0.1732, 0, 0.8662], ["O", "4i", 0.1765, 0, 0.4851], ["O", "8j", 0.0057, 0.3083, 0.8308], ["O", "8j", 0.1917, 0.3247, 0.6922]], "relaxed_in": "r²SCAN+U (U = 1.7 eV on Mn)", "starting_structure": "a calculated one from the Materials Project"}, "values": {"magnetic_order_without_4f_moments": "ferromagnetic", "kind_of_order_is_decided_in_this_method": false, "net_moment_without_4f_moments_μB_per_formula_unit": 28.0, "magnetisation_without_4f_moments_T": 1.56, "site_moments_without_4f_moments_μB": {"Mn1": 3.48, "Mn2": 3.51, "Mn3": 3.5, "Mn4": 3.4, "Mn5": 3.57, "O1": -0.04, "O2": -0.03, "O4": -0.03}, "spin_polarisation_at_fermi_level_percent_without_4f_moments": 100, "whole_band_gap_of_the_insulating_spin_eV": 4.1, "list_of_orders": [{"order": "parallel spins", "energy_meV_per_magnetic_atom": 0}, {"order": "spins opposed in all of the Mn1–Mn4 pairs at 3.23 Å, none of the Mn2–Mn5 pairs at 3.23 Å and none of the Mn3–Mn5 pairs at 3.23 Å", "energy_meV_per_magnetic_atom": 19.5}, {"order": "spins opposed in none of the Mn1–Mn4 pairs at 3.23 Å, all of the Mn2–Mn5 pairs at 3.23 Å and none of the Mn3–Mn5 pairs at 3.23 Å", "energy_meV_per_magnetic_atom": 20}]}, "ground_state": {"method": "r²SCAN+U", "program": "our DFT code", "energy_above_hull_meV_per_atom": 12}, "notes_on_the_results": {"notes": ["By their coarse meshes of k-points, the list's energies can be several meV off.", "This is the lowest state found from 40 collinear starts. The list's distances and energies, per Mn, are from rougher runs with fewer k-points, on the structure relaxed from parallel spins. The list leaves out further states, from +22 up.", "The electrons with a U may settle in several states, and this is the lowest that a search found in this cell.", "It is a half-metal, with its gap in the minority spin.", "The crystal comes out as a metal with its U, which suits insulators: a U favours moments, and an order of charges or orbitals that would open a gap can be missed."]}}